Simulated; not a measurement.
{"material": "amorphous Ta₆₄Hf₃₆ oxide", "nominal_atomic_percent": {"Hf": 10.84, "O": 69.88, "Ta": 19.28}, "how_its_cells_were_made": "The learned potential PET-MAD-S 1.6 cooled 6 melts of about 102 atoms (starting temperature 4400 to 4500 K) at 96 to 99 K/ps, with its pressure corrected to DFT's, to 45% of their starting temperature, and then to 300 K in a few ps. VASP, in r²SCAN+rVV10 without spin, then relaxed each glass's atoms and volume at 0 K. Springs kept the hot anions from pairing. So fast a quench leaves more disorder than a real glass has, and the composition may really crystallise or unmix.", "cells": 6, "density": {"method": "The volume that VASP's r²SCAN+rVV10 gave after the learned potential's quench.", "known_error": "It was 4% from the measured density (root mean square) in 45 oxide glasses and dense films.", "g_per_cm3": 7.81}, "thermal_conductivity": {"method": "Calculated by the harmonic theory of Allen and Feldman, in r²SCAN+rVV10 without spin, by our plane-wave PAW DFT code. That relaxed each cell's atoms again at its volume, to 0.003 eV/Å, and found its force constants by perturbation theory, at 500 eV and Γ. They were interpolated to 4×4×4 wavevectors, with the long-ranged forces of the Born charges. A mode's diffusivity sums its couplings to the others by the heat flux, and we gave that sum's delta function a Gaussian's standard deviation of 1 to 1.1 meV, which is four spacings of the lower half of the modes. The modes have Bose–Einstein statistics, and the structure is frozen at every temperature. Anharmonicity, the long free paths of sound waves, any electrons' heat and a film's interfaces are left out.", "known_error": "It usually reads low, and it failed its check on films. For about 55 bulk oxide glasses at room temperature, it gave a median 0.8 of the measured value, and 0.65 to 1.1 for eight in ten. About a quarter of those were measured as diffusivities, which we multiplied by our own heat capacities. For 19 oxide and nitride films the median was 0.8 too, but that range was 0.5 to 1.6, and it predicted the changes between one laboratory's films no better than assuming none. In–Zn and In–Ga–Zn oxides read 0.45 to 0.75, and no oxide of Hf or Zr could be checked. Other temperatures are nearly unchecked, and the cold values can be much lower still, as Si₃N₄'s was at 100 K.", "numerical_tests": "In tests on three to fourteen oxide cells each, other k-points, a higher cutoff or HSE06 moved the value at 300 K by under 2%. Twice the atoms moved Al₂O₃'s by 2%, and SiO₂'s by −1 ± 8%. VASP's force constants, with our own sum, agreed within 3% in two cells.", "at_300_k_w_per_m_k": 0.668, "its_standard_error_over_the_cells": 0.02, "by_cell_at_300_k_w_per_m_k": {"1": 0.708, "2": 0.593, "3": 0.75, "4": 0.658, "5": 0.676, "6": 0.624}, "thermal_diffusivity_at_300_k_mm2_per_s": 0.301, "by_temperature_w_per_m_k": {"100 K": 0.353, "150 K": 0.47, "200 K": 0.556, "250 K": 0.62, "300 K": 0.668, "400 K": 0.731, "500 K": 0.768, "600 K": 0.79}}, "minimum_thermal_conductivity": {"method": "Cahill and Pohl's formula, for comparison, with the speeds of sound from Voigt's averages of VASP's r²SCAN+rVV10 elastic constants. For those a learned potential proposed how the ions follow a strain.", "known_error": "For about 75 oxides and nitrides, the value at 300 K was a median 1.0 times the measured one, and 0.7 to 1.6 for eight in ten. Such cells' Young's moduli average about a fifth under the measured ones, so the speeds are probably a tenth low.", "longitudinal_and_transverse_speeds_km_per_s": [4.01, 2.21], "at_300_k_w_per_m_k": 0.76, "at_high_temperature_w_per_m_k": 0.81}, "thermodynamics": {"method": "Our harmonic sums over the same r²SCAN+rVV10 modes of our DFT code, at constant volume.", "known_error": "They weren't checked against measurements. They leave out anharmonicity, expansion, the glass transition and the configurational entropy.", "heat_capacity_j_per_g_k": {"100 K": 0.125, "150 K": 0.181, "200 K": 0.225, "250 K": 0.258, "300 K": 0.283, "400 K": 0.317, "500 K": 0.336, "600 K": 0.348}, "vibrational_entropy_at_300_k_j_per_k_and_mole_of_atoms": 20.7, "zero_point_energy_mev_per_atom": 70.5}, "vibrations": {"method": "Our sums over the same harmonic r²SCAN+rVV10 modes and Allen–Feldman diffusivities of our DFT code, with the cells pooled. A participation ratio is 1 where all atoms share a mode's energy equally.", "known_error": "They weren't checked against measurements. In four cells of various glasses, VASP's wavenumbers agreed within about 5 cm⁻¹ (root mean square). So small a cell describes the lowest band poorly, and overstates a localised mode's participation ratio.", "columns": ["per cent of the modes", "their mean diffusivity in mm²/s", "per cent of the conductivity at 300 K", "their mean participation ratio at Γ", "per cent of the infrared intensity at Γ, by the Born charges of every cell"], "by_wavenumber_per_cm": {"0 to 100": [11.6, 0.493, 25.3, 0.26, 0.7], "100 to 200": [18.4, 0.324, 25.4, 0.34, 3.8], "200 to 300": [15.7, 0.256, 15.9, 0.36, 10.7], "300 to 400": [13.2, 0.256, 12.0, 0.33, 17.1], "400 to 500": [12.2, 0.217, 8.3, 0.25, 14.4], "500 to 600": [7.8, 0.225, 4.6, 0.19, 13.6], "600 to 700": [8.1, 0.228, 3.9, 0.2, 21.6], "700 to 800": [5.0, 0.284, 2.4, 0.21, 11.6], "800 to 900": [4.5, 0.297, 1.8, 0.2, 4.5], "900 to 1000": [3.3, 0.132, 0.5, 0.12, 1.9], "1000 to 1100": [0.2, 0.006, 0.0, 0.06, 0.0]}}, "dielectric_response": {"method": "Perturbation theory in r²SCAN+rVV10 by our DFT code, on a shifted 2×2×2 mesh, with the ions' part from the harmonic modes at Γ. One soft mode can dominate that part in a cell, so these are medians over every cell.", "known_error": "These weren't themselves checked against measurements. In 356 oxide cells both constants were a median 2% above those of a method in VASP, whose static constant erred by about 25% against measured oxides. That one was 1.6 to 1.8 times too high for five of nine films with much La or Zr, and only 0.4 to 0.6 of the four highest measured constants, those of Nb₂O₅, SrTa₂O₆, LaLuO₃ and a bismuth borate.", "electronic_dielectric_constant": 4.08, "static_dielectric_constant": 15.8, "mean_born_charges_e": {"Hf": 5.22, "O": -2.42, "Ta": 5.85}}, "run_times": ["r²SCAN+rVV10 relaxation, perturbation theory with a field and Allen–Feldman sums in our DFT code, 6 runs (96 to 103 atoms): 615 to 968 s each on 16 vCPUs (AMD EPYC)."]}